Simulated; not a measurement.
{"formula": "CuPdSe2", "space_group": "Pmna", "property": "electric field gradients and quadrupole couplings", "method": {"name": "r²SCAN", "program": "dft", "known_error": "In our tests on 74 crystals, 83 quadrupole couplings of various elements lay typically 10% from the measured ones, and within 25% four times in five, though small ones can be far off."}, "notes": ["The gradients are for atoms at rest. Vzz is the tensor's principal value of largest size. A coupling is the size of eQVzz/h, for the isotope's tabulated quadrupole moment Q (Stone, IAEA, INDC(NDS)-0833, 2021)."], "caution": "Some of these results are doubtful; see the notes after them.", "values": {"sites": {"Cu": {"Vzz_1e21_V_per_m2": 2.09, "asymmetry": 0.29, "Vzz_axis": "at 84° to its shortest bond (to Se)", "isotope": "63Cu", "quadrupole_coupling_size_MHz": 11.1, "highest_NQR_line_MHz": 5.64}, "Pd": {"Vzz_1e21_V_per_m2": null}, "Se": {"Vzz_1e21_V_per_m2": 11.5, "asymmetry": 0.19}}}, "structure": {"cell": {"a": 6.358, "b": 5.075, "c": 5.304}, "sites": [["Cu", "2a", 0, 0, 0], ["Pd", "2c", 0.5, 0.5, 0], ["Se", "4g", 0.25, 0.2423, 0.25]], "relaxed_in": "r²SCAN", "starting_structure": "a calculated one, made by putting other elements into a structure from the Materials Project or the Crystallography Open Database and relaxing it with the learned potential PET-OMat"}, "ground_state": {"method": "r²SCAN", "program": "dft", "energy_above_hull_meV_per_atom": 35, "magnetic_order": "none"}, "notes_on_the_results": {"notes": ["In 10²¹ V/m², Vzz comes out as −1.95 (asymmetry 0.97) at Pd. That isn't given as a value, since it's what is left of large parts that cancel, on which our codes have disagreed.", "By Löwdin's projections, Cu's d orbitals hold 9.66 electrons, and dxy + dx²−y² − (dxz + dyz)/2 − dz² is −0.23, with z along the axis of Vzz. These counts move charge from anions to cations, so they compare only between sites with like neighbours, and to about 0.03 electron. A positive imbalance makes Vzz more positive, but uneven p orbitals, which aren't counted, often outweigh it.", "At Se, a coarser mesh of k-points may change the gradient by up to a quarter, or by 0.04 × 10²¹ V/m² where it is small.", "Where the asymmetry is near 1, Vzz's sign and axis say little."]}, "run_times": {"this_property": ["r²SCAN single point with electric field gradients, 2 runs (8 atoms): 13 s (1,120 k-points) and 21 s (2,288 k-points) on 16 vCPUs (AMD EPYC).", "r²SCAN single point (8 atoms, 504 k-points): 31 s on 4 vCPUs (AMD EPYC).", "Together these used 11 vCPU-minutes."]}}